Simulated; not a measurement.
{"formula": "CuAu2Sn4", "space_group": "C2/m", "property": "Mössbauer parameters", "of": {"nucleus": "119Sn"}, "method": {"name": "r²SCAN", "program": "dft", "known_error": "In our tests its isomer shifts missed 27 measured ones by 0.12 mm/s on average, and its splittings were typically a quarter off, and too large for tin(II)."}, "notes": ["The parameters are for atoms at rest. Velocities are for the γ ray of 23.87 keV. The splitting has the sign of eQVzz, for the excited level's tabulated quadrupole moment Q of −132 mb (Stone, IAEA, INDC(NDS)-0833, 2021). A site's number counts its element's sites in the structure's order.", "The isomer shift is against CaSnO₃ or SnO₂, from the density at the nucleus by a straight line that is fitted to the measured shifts of 27 sites. How well it ranks similar crystals hasn't been tested.", "Spin–orbit coupling is left out, which can move the gradients at and beside Au and Sn. In our tests it moved some heavy elements' by next to nothing, and Bi's in Bi₂Se₃ by over half.", "The remaining notes are on the crystal's structure and ground state.", "r²SCAN puts grey tin, the reference for Sn, about 0.1 eV per atom too far below white tin, the metal (against the real difference in Mehl et al., arXiv:2010.07168). So a metal's formation energy can be about 0.1 eV too high for each Sn atom, as our fit to measured intermetallics also finds, with a wide scatter. That changes its energy above the hull only where elemental Sn is a competing phase."], "values": {"sites": {"Sn1": {"isomer_shift_mm_per_s": 2.44, "quadrupole_splitting_mm_per_s": -0.53, "Vzz_1e21_V_per_m2": 6.41, "asymmetry": 0.02, "Vzz_axis": "towards a neighbouring Au"}, "Sn2": {"isomer_shift_mm_per_s": 2.45, "quadrupole_splitting_mm_per_s": -0.47, "Vzz_1e21_V_per_m2": 5.61, "asymmetry": 0.02, "Vzz_axis": "at 66° to its shortest bond (to Cu)"}}, "mean_isomer_shift_mm_per_s": 2.45}, "structure": {"cell": {"a": 7.701, "b": 4.479, "c": 9.555, "beta": 105.47}, "sites": [["Cu", "2a", 0, 0, 0], ["Au", "4i", 0.0936, 0, 0.283], ["Sn", "4i", 0.203, 0, 0.6044], ["Sn", "4i", 0.3746, 0, 0.1217]], "relaxed_in": "r²SCAN", "starting_structure": "a calculated one from the Alexandria database"}, "ground_state": {"method": "r²SCAN", "program": "dft", "energy_above_hull_meV_per_atom": 41, "magnetic_order": "none"}, "notes_on_the_results": {"notes": ["By Löwdin's projections, Sn1's valence shell holds 1.64 s and 2.55 p electrons, of which the p orbital along the axis of Vzz holds 0.82 electrons, and the two across it 0.87 each on average; Sn2's valence shell holds 1.68 s and 2.67 p electrons, of which the p orbital along the axis of Vzz holds 0.82 electrons, and the two across it 0.93 each on average. These counts move charge from anions to cations, so they compare only between sites with like neighbours, and to about 0.03 electron. In our tests an imbalance of under 0.2 electron followed the gradient poorly. In a few test crystals an s electron was worth about +3.6 mm/s of shift, and a p electron −0.4.", "The remaining notes are on the crystal's structure and ground state.", "The crystal's structure is within 0.1 Å of space group R-3m.", "Another structure of this formula, one from Alexandria in space group C2/m, lies 25 meV per atom below the crystal."]}, "run_times": {"this_property": ["r²SCAN single point with electric field gradients, 2 runs (7 atoms): 21 s (1,176 k-points) and 39 s (2,592 k-points) on 16 vCPUs (Intel Xeon).", "r²SCAN single point (7 atoms, 576 k-points): 20 s on 16 vCPUs (AMD EPYC).", "Together these used 21 vCPU-minutes."]}}